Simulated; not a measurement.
{"formula": "Mg3ZnSe4", "space_group": "P-43m", "property": "Pockels effect", "method": {"name": "r²SCAN perturbation theory for χ⁽²⁾, the Raman tensors and the Born charges, and r²SCAN+rVV10 finite displacements for the vibrations at Γ, in a clamped cell at 0 K and at low optical frequency", "program": "The DFT code, with our own scripts for combining those by Veithen, Gonze and Ghosez's formula", "known_error": "In our tests on ten bulk crystals with gaps over 1.5 eV in r²SCAN, a main entry was typically 16% from the measured one and 0.6 to 1.3 times it, but three or four times off against films of AlN and GaN, and other entries were rougher."}, "notes": ["r is in Voigt's notation, with x, y and z along a, b and c. Symmetry gives the entries that aren't listed, and all change sign in the inverted crystal.", "Each largest value is over all polarisations of the light and directions of the field. The field's sense, which isn't given, is the one that makes r positive, and its parts' signs follow that.", "A field E changes the refractive index n by −n³rE/2.", "A direction in square brackets is a lattice vector's.", "The remaining notes are on the crystal's structure and ground state.", "The gap in r²SCAN+rVV10 is typically 20 to 30% too narrow, by our tests."], "structure": {"cell": {"a": 5.857}, "sites": [["Mg", "3c", 0, 0.5, 0.5], ["Zn", "1a", 0, 0, 0], ["Se", "4e", 0.2434, 0.2434, 0.2434]], "relaxed_in": "r²SCAN+rVV10", "starting_structure": "a calculated one from the Alexandria database"}, "values": {"largest_r_pm_per_V": 0.72, "largest_n3r_pm_per_V": 7.39, "largest_n3r_over_the_permittivity_along_the_field_pm_per_V": 1.01, "of_the_largest_r": {"light_polarised": "along [111]", "field": "along [111]", "electrons_part_pm_per_V": 1.15, "ions_part_pm_per_V": -0.43, "clamped_permittivity_along_the_field": 7.28, "vibrations_that_give_most": [{"frequency_cm-1": 279, "part_pm_per_V": -0.36, "kinetic_energy": "76% on Mg and 24% on Se"}, {"frequency_cm-1": 192, "part_pm_per_V": -0.14, "kinetic_energy": "52% on Zn and 48% on Se"}, {"frequency_cm-1": 77, "part_pm_per_V": 0.09, "kinetic_energy": "55% on Se, 31% on Zn and 13% on Mg"}]}, "r_pm_per_V": {"r41": -0.63}, "electrons_parts_pm_per_V": {"r41": -1.0}, "ions_parts_pm_per_V": {"r41": 0.37}, "refractive_index": 2.169}, "ground_state": {"method": "r²SCAN+rVV10", "program": "dft", "energy_above_hull_meV_per_atom": 31, "magnetic_order": "none"}, "notes_on_the_results": {"notes": ["The electrons' response keeps r²SCAN's own gap, which is about 2.8 eV on its k-mesh, though a mesh can miss the band edges. The cell is clamped, as above its acoustic resonances, so the part that a piezoelectric strain adds is left out.", "The product n³r is largest for about the same light and field as r.", "The ratio of n³r to the clamped permittivity along the field is largest for about the same light and field as r."]}, "run_times": {"this_property": ["r²SCAN DFPT Raman tensors and χ⁽²⁾ with their ground state (8 atoms, 4×4×4 k-mesh, 5×5×5 k-mesh for the density and further k-points of its own for the field's response): 49 s on 16 vCPUs (AMD EPYC).", "r²SCAN+rVV10 finite-difference Γ-point phonons with their ground state (8 atoms, 5×5×5 k-mesh): 3.2 min on 4 vCPUs (Intel Xeon Platinum 8259CL).", "r²SCAN DFPT permittivity and Born charges with their ground state (8 atoms, 5×5×5 k-mesh, further k-points of its own for the field's response): 39 s on 4 vCPUs (Intel Xeon Platinum 8259CL).", "Together these used 29 vCPU-minutes."]}}